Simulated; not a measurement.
{"formula": "Co3RuIr4", "space_group": "P4/mmm", "property": "orbital make-up of the electronic states", "method": {"name": "r²SCAN, with Löwdin's projections of the states", "program": "our DFT code", "known_error": "In our tests on 61 crystals, our DFT code and VASP agreed within 0.05 eV on a centre and 1 point on a share nine times in ten, but another choice of orbitals often changes a share by 10 to 60% of itself, and typically moves a centre by 0.1 eV, or by 0.3 for an early metal's d and 0.7 for a metal's p."}, "notes": ["Our DFT code projects the states on free atoms' orbitals, made orthogonal by Löwdin's method, and our own script averages over energy, so counts and shares are approximate.", "A shell's centre is the mean energy of the middle 80% of its filled states, over all its element's atoms, and its marks are the means around their 10% and 90% points. Its count includes its share of the bonds, so a formally empty shell has one too.", "Energies are from the Fermi level, and states are counted down to −12 eV. A shell may have gaps between its marks, so its centre is a mean and needn't be a level. Weight in a distant band can pull a mark far out, and the centre too.", "Densities of states are of both spins, and are converged to about 5%, except beside narrow peaks and in dips. Those at the Fermi level are averaged over about 0.1 eV, so beside a steep edge they take in its tail.", "The rest of the states lies in shells that aren't named, such as most elements' outer s, or in no orbital, as between the atoms. Most metals' empty p shells aren't projected on, so their neighbours' counts and shares take in part of that weight.", "These states are calculated without spin–orbit coupling, which would split Ir 5d.", "The remaining notes are on the crystal's structure and ground state.", "r²SCAN puts the magnetic metals Cr, Fe and Co too low in energy beside many of their compounds, so one that has been made can seem unstable, most of all where that element is among its competing phases.", "r²SCAN can give a metal moments that are too large, or that the real one lacks, and can choose the wrong order."], "values": {"filled_shells": {"Co 3d": {"electrons_per_atom": 7.6, "centre_eV": -2.82, "lower_mark_eV": -5.3, "upper_mark_eV": -0.6}, "Ru 4d": {"electrons_per_atom": 7.1, "centre_eV": -3.44, "lower_mark_eV": -6.4, "upper_mark_eV": -0.7}, "Ir 5d": {"electrons_per_atom": 7.9, "centre_eV": -3.65, "lower_mark_eV": -6.2, "upper_mark_eV": -0.8}}, "states_at_the_fermi_level_per_eV_per_atom": 1.0, "mean_states_per_eV_per_atom_in_ranges_from_the_fermi_level": {"−1.5 to 0 eV": 1.2, "−0.3 to 0 eV": 0.96, "0 to 0.3 eV": 0.97, "0 to 1.5 eV": 1.12}, "shares_at_the_fermi_level_percent": {"Co 3d": 45, "Ir 5d": 39, "Ru 4d": 11, "the rest": 5}, "states_at_the_fermi_level_per_eV_per_atom_of_its_element": {"Co 3d": 1.19, "Ru 4d": 0.9, "Ir 5d": 0.78}}, "structure": {"cell": {"a": 2.68, "c": 14.422}, "sites": [["Co", "1a", 0, 0, 0], ["Co", "2g", 0, 0, 0.2431], ["Ru", "1b", 0, 0, 0.5], ["Ir", "2h", 0.5, 0.5, 0.1223], ["Ir", "2h", 0.5, 0.5, 0.3693]], "relaxed_in": "r²SCAN", "starting_structure": "a calculated one from the Alexandria database"}, "ground_state": {"method": "r²SCAN", "program": "our DFT code", "energy_above_hull_meV_per_atom": 64, "magnetic_order": "ferrimagnetic"}, "notes_on_the_results": {"notes": ["Within 1.5 eV of the Fermi level the density of states, per eV and atom and averaged over about 0.1 eV, is highest (1.53) at +0.95 eV. Within 1.5 eV of the Fermi level it is lowest (0.73) at the upper end of that range."]}, "run_times": {"this_property": ["Our DFT code, r²SCAN single point with density of states (8 atoms, 507 k-points, 2,880-point k-mesh for the density of states, spin-polarised): 34 s on 16 vCPUs (AMD EPYC)."]}}